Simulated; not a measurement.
{"formula": "Y4Rh7Sb6", "space_group": "Im-3m", "property": "plasma frequency and Fermi velocity", "method": {"name": "r²SCAN", "program": "The DFT code and BoltzTraP2 26.3.1", "known_error": "In our tests on 28 metals, its plasma frequencies missed the measured ones by 13% in the median and were mostly too high, most of all in the magnets Fe and FeSn, at 1.7 and 2.6 times the measured."}, "notes": ["BoltzTraP2 interpolated the bands from 72 irreducible k-points. The sums over the Fermi surface are at 300 K, without spin–orbit coupling. The plasma frequency is Drude's, unscreened. All electrons are taken to have one mean free path λ, which isn't calculated. Correlations that make electrons heavier are left out."], "values": {"plasma_frequency_eV": 2.54, "rms_fermi_velocity_1e5_m_per_s": 3.26, "resistivity_times_mean_free_path_1e-16_ohm_m2": 25.3}, "structure": {"cell": {"a": 8.746}, "sites": [["Y", "8c", 0.25, 0.25, 0.25], ["Rh", "2a", 0, 0, 0], ["Rh", "12d", 0.25, 0, 0.5], ["Sb", "12e", 0.3185, 0, 0]], "relaxed_in": "r²SCAN", "starting_structure": "a calculated one from the Open Quantum Materials Database"}, "ground_state": {"method": "r²SCAN", "program": "dft", "energy_above_hull_meV_per_atom": 0, "magnetic_order": "none"}, "notes_on_the_results": {"notes": ["On their own k-mesh, these sums have 0.46 states per eV and atom at the Fermi level."]}, "run_times": {"this_property": ["r²SCAN single point with band energies (17 atoms, 6×6×6 k-mesh, bands at 16 k-points): 34 s on 4 vCPUs (Intel Xeon).", "r²SCAN single point with band energies, 4 runs (17 atoms, 6×6×6 k-mesh): from 12 s (bands at 35 k-points) to 33 s (bands at 320 k-points) on 16 vCPUs, summing to 90 s.", "BoltzTraP2, band interpolation and Boltzmann transport, 3 runs (17 atoms, 6 bands): from 5 s (16 irreducible k-points) to 5 s (72 irreducible k-points) on 4 vCPUs (AMD EPYC), summing to 15 s.", "Together these used 27 vCPU-minutes."]}}